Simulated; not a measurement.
{"formula": "BaPbP2O7", "space_group": "Pnma", "property": "refractive index and optical absorption", "method": {"name": "r²SCAN with spin–orbit coupling, by independent particles, with the shift that would give HSE06's gap without the coupling, and without excitons, local fields or phonons", "program": "dft", "known_error": "In our tests it missed 15 measured gaps of compounds of Tl, Pb or Bi by 0.4 eV on average, mostly too low, and eight refractive indices were 4% too high."}, "notes": ["Each transition is smeared by 0.1 eV, which limits how well an onset is placed.", "The remaining notes are on the crystal's structure and ground state.", "The gap in r²SCAN is typically 20 to 30% too narrow, by our tests.", "With spin–orbit coupling a gap in r²SCAN is usually too narrow, so it needn't be nearer the real one than the gap without."], "caution": "The crystal's structure or ground state is in some doubt; see the notes after the results.", "values": {"refractive_index_at_long_wavelengths": 1.74, "electronic_permittivity": 3.03, "refractive_index_at_589_nm": 1.77, "refractive_index_at_589_nm_by_polarisation": {"along a": 1.76, "along b": 1.77, "along c": 1.77}, "birefringence_at_long_wavelengths": 0.016, "birefringence_at_589_nm": 0.017, "abbe_number": 43, "onset_of_direct_absorption_at_1_per_μm_eV": 5.64, "onset_above_band_gap_eV": 0.13, "onset_of_direct_absorption_at_10_per_μm_eV": 5.72, "direct_absorption_at_589_nm_per_μm": 0, "efficiency_of_an_ideal_solar_cell_0.5_μm_thick_by_direct_absorption_percent": 0.0}, "structure": {"cell": {"a": 9.132, "b": 5.63, "c": 13.458}, "sites": [["Ba", "4c", 0.1582, 0.25, 0.2397], ["Pb", "4c", 0.1367, 0.25, 0.9116], ["P", "4c", 0.0429, 0.25, 0.6799], ["P", "4c", 0.2827, 0.25, 0.5342], ["O", "4c", 0.1142, 0.25, 0.5704], ["O", "4c", 0.2768, 0.25, 0.4217], ["O", "4c", 0.3785, 0.25, 0.8366], ["O", "8d", 0.0931, 0.0277, 0.735], ["O", "8d", 0.1434, 0.5261, 0.0742]], "relaxed_in": "r²SCAN", "starting_structure": "a calculated one from the Materials Project"}, "ground_state": {"method": "r²SCAN", "program": "dft", "energy_above_hull_meV_per_atom": 0, "magnetic_order": "none"}, "notes_on_the_results": {"notes": ["Every transition is moved up by 1.05 eV, which without the coupling would make the least direct gap 6.23 eV, as in HSE06. The coupling narrows r²SCAN's least direct gap by 0.59 eV, to 4.59 eV, which the shift makes 5.64 eV. It narrows r²SCAN's band gap by 0.52 eV, and the same change turns the 6.02 eV in HSE06 into 5.51 eV.", "Up to 13 eV, the mean ε₂, smoothed by 0.1 eV, has peaks of 2.1 at 6.5 eV, 3.2 at 8.2 eV and 3.0 at 12.2 eV.", "Without the coupling, by the same functional and shift, absorption would reach 1 per μm at 6.32 eV, which is 0.30 eV above its band gap of 6.02 eV; the index at 589 nm would be 1.75; the Abbe number would be 48.6; a film's efficiency would be 0.0%.", "The remaining notes are on the crystal's structure and ground state.", "The ground state's band edges weren't searched for again with spin–orbit coupling, so its gap with that may be too wide."]}, "run_times": {"this_property": ["r²SCAN single point (44 atoms, 16 k-points): 32 s on 4 vCPUs (AMD EPYC).", "HSE06 single point with band energies (44 atoms, 8 k-points, bands at 5 k-points): 22 s on 32 vCPUs (AMD EPYC).", "r²SCAN+SOC single point with band energies (44 atoms, 16 k-points, with a search for the band edges over many further k-points): 36 s on 16 vCPUs (AMD EPYC).", "r²SCAN+SOC single point with independent-particle optics (44 atoms, 72 k-points, 576-point k-mesh for the optics, 628 bands): 31 min on 16 vCPUs (AMD EPYC).", "r²SCAN single point with independent-particle optics, 2 runs (44 atoms, 314 bands): 58 s (45 k-points, k·p interpolation between the k-points) and 4.1 min (72 k-points, 576-point k-mesh for the optics) on 16 vCPUs (AMD EPYC).", "Together these used 9.9 vCPU-hours."]}}